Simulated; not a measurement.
{"formula": "BaCaPt2Ga4", "space_group": "Amm2", "property": "plasma frequency and Fermi velocity", "method": {"name": "r²SCAN", "program": "The DFT code and BoltzTraP2 26.3.1", "known_error": "In our tests on 28 metals, its plasma frequencies missed the measured ones by 13% in the median and were mostly too high, most of all in the magnets Fe and FeSn, at 1.7 and 2.6 times the measured."}, "notes": ["BoltzTraP2 interpolated the bands from 1400 irreducible k-points. The sums over the Fermi surface are at 300 K, without spin–orbit coupling. The plasma frequency is Drude's, unscreened. All electrons are taken to have one mean free path λ, which isn't calculated. Correlations that make electrons heavier are left out."], "values": {"plasma_frequency_eV": 3.87, "rms_fermi_velocity_1e5_m_per_s": 5.38, "resistivity_times_mean_free_path_1e-16_ohm_m2": 19.2, "lowest_plasma_frequency_eV": 3.58, "highest_plasma_frequency_eV": 4.29, "resistivity_times_mean_free_path_along_best_axis_1e-16_ohm_m2": 15.9, "resistivity_times_mean_free_path_along_worst_axis_1e-16_ohm_m2": 21.9}, "structure": {"cell": {"a": 7.438, "b": 4.191, "c": 11.241}, "sites": [["Ba", "2a", 0, 0, 0], ["Ca", "2b", 0.5, 0, 0.1053], ["Pt", "2a", 0, 0, 0.2733], ["Pt", "2b", 0.5, 0, 0.8332], ["Ga", "4c", 0.2019, 0, 0.7206], ["Ga", "4c", 0.3142, 0, 0.379]], "relaxed_in": "r²SCAN", "starting_structure": "a calculated one from the Open Quantum Materials Database"}, "ground_state": {"method": "r²SCAN", "program": "dft", "energy_above_hull_meV_per_atom": 54, "magnetic_order": "none"}, "notes_on_the_results": {"notes": ["The plasma frequency is 4.29 eV along b, 3.70 along a and 3.58 along c, with a root mean square of 3.87. On their own k-mesh, these sums have 0.43 states per eV and atom at the Fermi level.", "The resistivity times λ is 15.9 × 10⁻¹⁶ Ω m² along b, 21.1 along c and 21.9 along a, with a harmonic mean of 19.2."]}, "run_times": {"this_property": ["r²SCAN single point with band energies (8 atoms, 300 k-points, bands at 102 k-points): 37 s on 4 vCPUs (AMD EPYC).", "r²SCAN single point with band energies, 6 runs (8 atoms, 300 k-points): from 15 s (bands at 228 k-points) to 44 s (bands at 1,400 k-points) on 16 vCPUs (AMD EPYC), summing to 2.6 min.", "BoltzTraP2, band interpolation and Boltzmann transport, 4 runs (8 atoms, 6 bands): from 6 s (102 irreducible k-points) to 17 s (1,400 irreducible k-points) on 4 vCPUs (AMD EPYC), summing to 38 s.", "Together these used 47 vCPU-minutes."]}}